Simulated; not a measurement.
{"material": "AlN with Nd on 25% of the cation sites, stress-free", "wanted": "its permittivity, stiffness and piezoelectric constants", "series": ["AlN with 12 X on cation sites, in a cell of 48 formula units, stress-free: the element X changes", "AlN with n Nd on cation sites, in a cell of 48 formula units, stress-free: the number n changes"], "method": "Plane-wave PAW DFT in our DFT code, at 0 K, in a neutral periodic cell of 48 formula units, Al36Nd12N48, with a smooth cutoff centred at 570 eV (510 in HSE06). Structures were searched with the learned potential PET-MAD, and relaxed on the forces of r²SCAN+rVV10. The cations are in one fixed quasi-random arrangement. The cell's a and c are relaxed, and it keeps its hexagonal shape. The 4f shell of Nd is held in the core. Values in r²SCAN, PBEsol, LDA and HSE06 are each relaxed again in that functional, on its own lattice. Gaps are between the last filled and the first empty level on four k-points that include Γ, after a search for lower electronic states. Optical permittivities and Born charges are by perturbation theory, on k-points that our DFT code refines. The ions' harmonic response, the stiffness and the Berry phases are by finite differences on the k-point (¼, ¼, ¼), and in HSE06 on those four points.", "definitions": "Permittivities are relative and at fixed strain, stiffnesses are at fixed field, and piezoelectric constants are the proper ones. All are those of one domain, with no part from moving walls, hopping defects or a change of phase. Axis 3 is c, from a cation to the anion that it bonds along c, and the tensors are averaged about it. d33f = e33/C33 and e31f = e31 − e33·C13/C33 are a clamped film's, kt² = e33²/(e33² + ε₀·ε33·C33), and the sound speed is the longitudinal one at open circuit. The effective polar frequency is that at which one vibration with all the Born charges' strength would give the ions' part of the permittivity. The shifts are means along axis 3, for a field or a strain along it, and linearity is tested only there. Coordinations are Hoppe's effective ones.", "known_errors": ["Mean errors of r²SCAN+rVV10 against measurements at room temperature, with marks that were set beforehand: undoped wurtzites' stiffness, 5% on 15 values (mark 10%); undoped wurtzites' piezoelectric constants, 17% on 6 values (mark 20%); undoped wurtzites' static permittivity, 8% on 5 values (mark 15%); AlScN's stiffness, 5% on 14 values (mark 10%) and 8% on 6 changes with doping (mark 50%); AlScN's piezoelectric constants e, 10% on 11 values (mark 20%) and 22% on 2 changes with doping (mark 50%); AlScN's piezoelectric constants d, 13% on 7 values (mark 30%); d33 in wurtzite alloys other than AlScN, 57% on 4 values (mark 30%), which misses; their gain in d33, 37% on 6 changes with doping (mark 50%); AlN alloys' coupling, 36% on 7 values (mark 30%) and 65% on 2 changes with doping (mark 50%), which misses; AlN alloys' sound speed, 6% on 5 values (mark 7%) and 20% on 3 changes with doping (mark 50%); AlN alloys' static permittivity, 19% on 8 values (mark 20%); wurtzites' optical permittivity, 12% on 11 values (mark 10%) and 37% on 5 changes with doping (mark 50%), which misses.", "For AlN and its alloys alone, the sizes were off by these amounts: static permittivity −35 to +15% (9 values); constants e −13 to +24% (14 values); constants d −22 to +28% (9 values); coupling −4 to +94% (7 values); stiffness −16 to +14% (19 values); optical permittivity −6 to −3% (3 values).", "Most alloys' measured values are films' or resonators', and laboratories differ by up to about half, so that error may not all be the method's. Strained films, GaN's piezoelectric constants and hosts other than AlN, GaN and ZnO weren't checked against measurements.", "Against denser k-meshes, in three alloys, the semilocal permittivities, stiffnesses and e33 moved by 0.2% at most, and the shears' e by under 2%.", "In 8 polar cells VASP, along our DFT code's patterns of shifts, differed on average by 12.6% in the ions' part of ε33, 1.2% in e33 and 0.3% in C33.", "In 12 nitride alloys, the standard deviation between two or three quasi-random arrangements was 0 to 8% in e33, 1 to 12% in d33f and 0 to 5% in ε33."], "phases": {"wurtzite": {"static_permittivity_33": {"r²SCAN+rVV10": 13.58, "r²SCAN": 13.67, "PBEsol": 14.38, "LDA": 14.06, "HSE06": 13.37}, "static_permittivity_11": {"r²SCAN+rVV10": 11.49, "r²SCAN": 11.5, "PBEsol": 12.06, "LDA": 11.88, "HSE06": 11.16}, "optical_permittivity_33": {"r²SCAN+rVV10": 5.46, "r²SCAN": 5.42, "PBEsol": 6.0, "LDA": 5.92, "HSE06": 5.2}, "optical_permittivity_11": {"r²SCAN+rVV10": 5.44, "r²SCAN": 5.41, "PBEsol": 5.97, "LDA": 5.91, "HSE06": 5.15}, "e33_C_per_m2": {"r²SCAN+rVV10": 1.39, "r²SCAN": 1.35, "PBEsol": 1.55, "LDA": 1.59, "HSE06": 1.43}, "e31_C_per_m2": {"r²SCAN+rVV10": -0.69, "r²SCAN": -0.66, "PBEsol": -0.74, "LDA": -0.77, "HSE06": -0.71}, "e15_C_per_m2": {"r²SCAN+rVV10": -0.54, "r²SCAN": -0.51, "PBEsol": -0.56, "LDA": -0.59, "HSE06": -0.53}, "d33_pm_per_V": {"r²SCAN+rVV10": 8.1, "r²SCAN": 7.9, "PBEsol": 10.1, "LDA": 10.0, "HSE06": 8.6}, "d31_pm_per_V": {"r²SCAN+rVV10": -4.0, "r²SCAN": -3.9, "PBEsol": -5.0, "LDA": -4.9, "HSE06": -4.3}, "d15_pm_per_V": {"r²SCAN+rVV10": -7.5, "r²SCAN": -7.0, "PBEsol": -8.3, "LDA": -8.6, "HSE06": -7.2}, "d33f_pm_per_V": {"r²SCAN+rVV10": 5.01, "r²SCAN": 4.92, "PBEsol": 6.05, "LDA": 5.91, "HSE06": 5.26}, "e31f_C_per_m2": {"r²SCAN+rVV10": -1.22, "r²SCAN": -1.17, "PBEsol": -1.38, "LDA": -1.43, "HSE06": -1.27}, "thickness_coupling_kt2_percent": {"r²SCAN+rVV10": 5.5, "r²SCAN": 5.2, "PBEsol": 6.9, "LDA": 7.0, "HSE06": 6.0}, "C33_GPa": {"r²SCAN+rVV10": 277, "r²SCAN": 274, "PBEsol": 256, "LDA": 270, "HSE06": 272}, "C11_GPa": {"r²SCAN+rVV10": 263, "r²SCAN": 262, "PBEsol": 247, "LDA": 258, "HSE06": 262}, "C12_GPa": {"r²SCAN+rVV10": 122, "r²SCAN": 119, "PBEsol": 118, "LDA": 125, "HSE06": 119}, "C13_GPa": {"r²SCAN+rVV10": 106, "r²SCAN": 104, "PBEsol": 105, "LDA": 111, "HSE06": 106}, "C44_GPa": {"r²SCAN+rVV10": 72, "r²SCAN": 73, "PBEsol": 67, "LDA": 69, "HSE06": 73}, "sound_speed_along_c_km_per_s": {"r²SCAN+rVV10": 7.87, "r²SCAN": 7.85, "PBEsol": 7.63, "LDA": 7.74, "HSE06": 7.83}, "gap_eV": {"r²SCAN+rVV10": 2.72, "r²SCAN": 2.76, "PBEsol": 2.31, "LDA": 2.3, "HSE06": 3.47}, "lattice_constants_A": {"r²SCAN+rVV10": [3.3, 5.236], "r²SCAN": [3.306, 5.245], "PBEsol": [3.305, 5.224], "LDA": [3.278, 5.184], "HSE06": [3.305, 5.227]}, "what_explains_them_in_r²SCAN+rVV10": {"c_over_a": 1.587, "mean_u": 0.3853, "least_and_most_buckling_of_a_column_A": [0.13, 0.81], "volume_per_cation_site_A3": 24.69, "density_g_per_cm3": 4.729, "by_element": {"Al": {"coordination": 3.9, "bond_A": 1.92, "bader_charge_e": 2.48, "born_charge_11_33_e": [2.64, 2.72], "shift_against_N_pm_per_MV_per_cm": 0.3, "shift_against_N_pm_per_percent_of_strain": 0.75}, "Nd": {"coordination": 4.1, "bond_A": 2.316, "bader_charge_e": 1.84, "born_charge_11_33_e": [3.47, 3.61], "shift_against_N_pm_per_MV_per_cm": 0.51, "shift_against_N_pm_per_percent_of_strain": 1.77}, "N": {"coordination": 3.3, "bond_A": 1.941, "bader_charge_e": -2.32, "born_charge_11_33_e": [-2.85, -2.95]}}, "largest_shear_stress_that_the_held_shape_leaves_GPa": 2.2, "effective_polar_frequency_11_33_per_cm": [513, 458], "ions'_part_of_the_permittivity_33": {"linear": 8.13, "between fields of ±1 MV/cm": 8.09}, "with_the_ions_clamped": {"e33_C_per_m2": -0.62, "C33_GPa": 380}, "ions'_part_of_e33_C_per_m2": {"linear": 2.01, "between strains of ±0.5%": 2.01}}}}, "changes": {"from": "AlN, stress-free", "the wurtzite phase's static permittivity along c": {"r²SCAN+rVV10": 4.43, "r²SCAN": 4.5, "PBEsol": 4.59, "LDA": 4.53, "HSE06": 4.22, "methods_agree_on_the_sign": "yes"}, "the wurtzite phase's e33, in C/m²": {"r²SCAN+rVV10": -0.12, "r²SCAN": -0.11, "PBEsol": -0.04, "LDA": -0.05, "HSE06": -0.1, "methods_agree_on_the_sign": "yes"}, "the wurtzite phase's d33 with its plane clamped, in pm/V": {"r²SCAN+rVV10": 1.09, "r²SCAN": 1.11, "PBEsol": 1.57, "LDA": 1.48, "HSE06": 1.24, "methods_agree_on_the_sign": "yes"}, "the wurtzite phase's thickness coupling kt², in %": {"r²SCAN+rVV10": -1.3, "r²SCAN": -1.2, "PBEsol": -0.7, "LDA": -0.9, "HSE06": -1.1, "methods_agree_on_the_sign": "yes"}, "the wurtzite phase's C33, in GPa": {"r²SCAN+rVV10": -107, "r²SCAN": -110, "PBEsol": -98, "LDA": -101, "HSE06": -109, "methods_agree_on_the_sign": "yes"}}, "r²SCAN+rVV10_structure_of_the_wurtzite_phase": {"cell_A": [[9.9, 0.0, 0.0], [0.0, 11.431, 0.0], [0.0, 0.0, 10.471]], "fractional_positions": {"Al": "0.0006 0.0089 0.9928; 0.1556 0.2550 0.0039; 0.9937 0.1593 0.2452; 0.1604 0.4114 0.2390; 0.9882 0.0042 0.5016; 0.1354 0.2589 0.4929; 0.9861 0.1721 0.7464; 0.1464 0.4157 0.7527; 0.9973 0.4986 0.9905; 0.0076 0.6752 0.2584; 0.1543 0.9273 0.2690; 0.9853 0.4981 0.5056; 0.1477 0.7596 0.5062; 0.9824 0.6628 0.7399; 0.1490 0.9184 0.7442; 0.3211 0.1801 0.2716; 0.5076 0.4057 0.2691; 0.5124 0.2462 0.4788; 0.3312 0.4931 0.0102; 0.5056 0.7458 0.9949; 0.5142 0.9282 0.2669; 0.5182 0.7512 0.5119; 0.5160 0.9060 0.7402; 0.8363 0.2459 0.9869; 0.6782 0.1538 0.2705; 0.6838 0.9931 0.5012; 0.8315 0.2494 0.5089; 0.6763 0.1575 0.7330; 0.8406 0.4178 0.7492; 0.6654 0.5041 0.9954; 0.8366 0.7443 0.9871; 0.8486 0.9195 0.2554; 0.6814 0.5040 0.5122; 0.8344 0.7502 0.5065; 0.6839 0.6714 0.7508; 0.8457 0.9131 0.7422", "Nd": "0.1313 0.7527 0.0030; 0.3373 0.9916 0.0127; 0.5170 0.2627 0.0291; 0.3378 0.9986 0.4905; 0.3156 0.1627 0.7396; 0.5114 0.4051 0.7356; 0.3412 0.6726 0.2441; 0.3144 0.4923 0.4845; 0.3300 0.6804 0.7485; 0.6807 0.9901 0.9963; 0.8490 0.4080 0.2452; 0.6753 0.6771 0.2399", "N": "0.0037 0.0031 0.1848; 0.1500 0.2484 0.1896; 0.9867 0.1636 0.4329; 0.1134 0.4089 0.4150; 0.9955 0.0114 0.6847; 0.1233 0.2658 0.6758; 0.9984 0.1701 0.9342; 0.1590 0.4159 0.9413; 0.0330 0.5273 0.1695; 0.1542 0.7720 0.2216; 0.9921 0.6618 0.4429; 0.1325 0.9150 0.4457; 0.9966 0.5021 0.6885; 0.1247 0.7622 0.6897; 0.9647 0.6435 0.9162; 0.1481 0.9376 0.9218; 0.3311 0.0100 0.2467; 0.5068 0.2375 0.2533; 0.3148 0.2083 0.4506; 0.5312 0.4142 0.4515; 0.3327 0.9592 0.7094; 0.5188 0.2161 0.6590; 0.3198 0.1866 0.9584; 0.4980 0.4430 0.9468; 0.3380 0.4600 0.2000; 0.5038 0.7956 0.1663; 0.3318 0.7012 0.4805; 0.5372 0.9022 0.4421; 0.3042 0.4849 0.6963; 0.5363 0.7511 0.6866; 0.3415 0.6574 0.9866; 0.5071 0.8877 0.9132; 0.6785 0.9979 0.2207; 0.8262 0.2187 0.1725; 0.6823 0.1574 0.4493; 0.8288 0.4127 0.4654; 0.6808 0.9927 0.6899; 0.8293 0.2533 0.6904; 0.6844 0.1754 0.9112; 0.8325 0.4122 0.9462; 0.6452 0.4833 0.1763; 0.8693 0.7653 0.1713; 0.6744 0.6627 0.4587; 0.8401 0.9103 0.4413; 0.6984 0.5157 0.6943; 0.8347 0.7545 0.6870; 0.6710 0.6673 0.9478; 0.8687 0.8993 0.9242"}}, "run_times": ["one phase's search with PET-MAD, and its r²SCAN+rVV10 relaxations in our DFT code, 2 runs (96 atoms): 173 to 233 s each on 8 vCPUs (AMD EPYC 9755, Intel Xeon).", "r²SCAN+rVV10 relaxations and responses to fields and strains, for 1 phase, in our DFT code (96 atoms): 1,677 s on 16 vCPUs (AMD EPYC 9755).", "the phases relaxed again in r²SCAN, in our DFT code, with steps from PET-MAD (96 atoms): 66 s on 8 vCPUs (AMD EPYC 9755).", "r²SCAN relaxations and responses to fields and strains, for 1 phase, in our DFT code (96 atoms): 1,017 s on 16 vCPUs (AMD EPYC 9755).", "the phases relaxed again in PBEsol, in our DFT code, with steps from PET-MAD (96 atoms): 87 s on 8 vCPUs (AMD EPYC 9755).", "PBEsol relaxations and responses to fields and strains, for 1 phase, in our DFT code (96 atoms): 330 s on 16 vCPUs (AMD EPYC).", "the phases relaxed again in LDA, in our DFT code, with steps from PET-MAD (96 atoms): 52 s on 8 vCPUs (AMD EPYC 9755).", "LDA relaxations and responses to fields and strains, for 1 phase, in our DFT code (96 atoms): 289 s on 16 vCPUs (AMD EPYC).", "HSE06 relaxations and responses to fields and strains, for 1 phase, in our DFT code (96 atoms): 4,003 s on 16 vCPUs (AMD EPYC)."]}